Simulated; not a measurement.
{"formula": "NaLuS2", "space_group": "R-3m", "property": "relaxed structure and ground state", "method": {"name": "SCAN", "program": "VASP 6.6.1", "in_general": "The crystal is relaxed with density functional theory in VASP, a plane-wave PAW code, using SCAN, a meta-GGA functional, with spin. DFT starts from a learned potential's guess (PET-MAD or PET-OMat) where that lies near the starting structure, and from the starting structure too where the guess goes far. A few collinear magnetic orders are tried wherever a moment survives, and the relaxation keeps the starting symmetry unless such an order lowers it. All this is at 0 K, for perfectly ordered crystals, without zero-point energy, spin–orbit coupling, a Hubbard U or long-range dispersion forces. VASP gives the energies, forces and stresses, and our own optimiser moves the atoms and the cell, with the stress corrected for the finite cutoff."}, "structure": {"cell": {"a": 3.867, "c": 19.707}, "sites": [["Na", "3a", 0, 0, 0], ["Lu", "3b", 0, 0, 0.5], ["S", "6c", 0, 0, 0.2416]], "relaxed_in": "SCAN", "starting_structure": "a measured one from the Crystallography Open Database", "before_relaxation": {"space_group": "R-3m", "cell": {"a": 3.891, "c": 19.85}, "sites": [["Na", "3a", 0, 0, 0], ["Lu", "3b", 0, 0, 0.5], ["S", "6c", 0, 0, 0.2415]]}}, "values": {"volume_Å3_per_atom": 21.27, "density_g_per_cm3": 5.12, "formation_energy_eV_per_atom": -2.096, "band_gap_eV": 2.61, "least_direct_gap_eV": 3.6, "magnetic_order": "none"}, "measured": ["Measured at 300 K: a = 3.891 Å and c = 19.850 Å (Fábry et al., Acta Crystallographica C, 2014; COD 2019541). The relaxed volume is 1.9% smaller. In the measured cell, the relaxed fractional coordinates put every atom within 0.01 Å of its measured place."], "notes_on_the_results": {"notes": ["Relaxed NaLuS₂: space group R-3m, 4 atoms in the primitive cell, 21.27 Å³ per atom, 5.12 g/cm³", "Neighbours: Na has 6 S at 2.87 Å [NaS₆ octahedron, angles 85 to 95°]. Lu has 6 S at 2.68 Å [LuS₆ octahedron]. S has 3 Lu at 2.68 Å and 3 Na at 2.87 Å. The shortest Na–Na distance is 3.87 Å, Lu–Lu 3.87 Å and Na–Lu 3.97 Å.", "Formation energy: −2.096 eV per atom, from bcc Na (space group Im-3m), hcp Lu (space group P6_3/mmc, ferromagnetic in SCAN, unlike the real metal) and orthorhombic S₈ (space group Fddd).", "Magnetism: no moments survive from a start with parallel spins.", "Band gap (SCAN): 2.61 eV, indirect, from Γ to the zone-boundary point k = (0, 0.5, 1). The least direct gap is 3.60 eV, at the zone-boundary point k = (0, 0.5, 1). Here k is in the reciprocal axes of the conventional cell."]}, "run_times": {"this_calculation": ["VASP, SCAN single point, 2 runs (4 atoms): 94 s (64 k-points, spin-polarised, light settings) and 1.9 min (256 k-points) on 4 vCPUs (AMD EPYC).", "The learned potential PET-OMat, finite-difference Hessian to precondition DFT's relaxation (4 atoms): 11 s on 4 vCPUs (AMD EPYC).", "VASP, SCAN relaxation (4 atoms, 64 k-points, 3 steps): 3.2 min on 4 vCPUs (AMD EPYC).", "VASP, SCAN single point with band energies (4 atoms, 108 k-points, bands at 96 k-points): 4.3 min on 4 vCPUs (AMD EPYC).", "Together these used 45 vCPU-minutes."]}}